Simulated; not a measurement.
{"formula": "Ru2P", "space_group": "Pnma", "property": "Bader charges", "method": {"name": "r²SCAN, with Bader's analysis of the density", "program": "our DFT code", "known_error": "In our tests on over 100 crystals, our DFT code's and VASP's mean charges of an element differed by 0.01 e in the median, and by about 0.3 e at most, in perchlorates, where our DFT code's match a calculation with all the electrons."}, "notes": ["Sites are numbered by element in the order of the structure's list, and are given only where an element's atoms differ by 0.05 e or more.", "A Bader charge is not an oxidation state: in a salt it's usually smaller, and in an alloy it also counts how the atoms share the space.", "Our own script averages the atoms' charges, and gives any maximum of the density on a bond between two like atoms of a non-metal or metalloid to those atoms.", "Electrons between the atoms, as in an electride, count as an atom's unless the density has a maximum there."], "caution": "The crystal's structure or ground state is in some doubt; see the notes after the results.", "structure": {"cell": {"a": 5.842, "b": 3.86, "c": 6.992}, "sites": [["Ru", "4c", 0.0133, 0.25, 0.1503], ["Ru", "4c", 0.1387, 0.25, 0.5788], ["P", "4c", 0.2502, 0.25, 0.8891]], "relaxed_in": "r²SCAN", "starting_structure": "a measured one from the Crystallography Open Database"}, "values": {"mean_charges_e": {"Ru": 0.08, "P": -0.16}, "charges_of_unlike_sites_e": {"Ru1": 0.15, "Ru2": 0.01}, "mean_basin_volumes_Å3": {"Ru": 13.9, "P": 11.7}}, "ground_state": {"method": "r²SCAN", "program": "our DFT code", "energy_above_hull_meV_per_atom": 21, "magnetic_order": "none"}, "notes_on_the_results": {"notes": ["The remaining notes are on the crystal's structure and ground state.", "Learned potentials relaxed some other structures of this formula and put them higher, and DFT didn't calculate them, so one may still be lower."]}, "run_times": {"this_property": ["Our DFT code, r²SCAN single point with Bader charges (12 atoms, 540 k-points): 43 s on 4 vCPUs (AMD EPYC)."]}}